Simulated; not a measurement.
{"formula": "Ca2Ni3IrSb4", "space_group": "P-4m2", "property": "Bader charges", "method": {"name": "r²SCAN, with Bader's analysis of the density", "program": "our DFT code", "known_error": "In our tests on over 100 crystals, our DFT code's and VASP's mean charges of an element differed by 0.01 e in the median, and by about 0.3 e at most, in perchlorates, where our DFT code's match a calculation with all the electrons."}, "notes": ["Sites are numbered by element in the order of the structure's list, and are given only where an element's atoms differ by 0.05 e or more.", "A Bader charge is not an oxidation state: in a salt it's usually smaller, and in an alloy it also counts how the atoms share the space.", "Our own script averages the atoms' charges, and gives any maximum of the density on a bond between two like atoms of a non-metal or metalloid to those atoms.", "Electrons between the atoms, as in an electride, count as an atom's unless the density has a maximum there.", "The values leave out spin–orbit coupling."], "structure": {"cell": {"a": 4.428, "c": 10.242}, "sites": [["Ca", "2g", 0, 0.5, 0.2424], ["Ni", "1a", 0, 0, 0], ["Ni", "2g", 0, 0.5, 0.6232], ["Ir", "1b", 0.5, 0.5, 0], ["Sb", "1c", 0.5, 0.5, 0.5], ["Sb", "1d", 0, 0, 0.5], ["Sb", "2g", 0, 0.5, 0.8651]], "relaxed_in": "r²SCAN", "starting_structure": "a calculated one from the Alexandria database"}, "values": {"mean_charges_e": {"Ca": 1.43, "Ni": -0.37, "Ir": -1.11, "Sb": -0.16}, "charges_of_unlike_sites_e": {"Ni1": -0.16, "Ni2": -0.47}, "mean_basin_volumes_Å3": {"Ca": 14.2, "Ni": 16.0, "Ir": 24.6, "Sb": 24.9}}, "ground_state": {"method": "r²SCAN", "program": "our DFT code", "energy_above_hull_meV_per_atom": 57, "magnetic_order": "none"}, "run_times": {"this_property": ["Our DFT code, r²SCAN single point with Bader charges (10 atoms, 432 k-points): 48 s on 4 vCPUs (AMD EPYC)."]}}